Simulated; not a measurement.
{"title": "Selective deposition: binding and first reactions of MeSH [methanethiol] on bare Mo(110)", "notation": "A star marks what is bound to the surface.", "series": [{"series": "Selective deposition: MeSH [methanethiol] on each surface", "what_changes": "the surface"}, {"series": "Selective deposition: each inhibitor on bare Mo(110)", "what_changes": "the inhibitor"}], "method": {"slab": "The slab was cut from the bulk crystal, with 4 atomic layers. The lowest 2 are held at the bulk's places. For this record DFT relaxed all but the 32 held atoms of the slab's 64 (Mo₆₄), in a periodic cell of 10.89 by 10.89 Å at 109° (1.12 nm²) that is 25 Å high.", "dft": "Plane-wave PAW DFT, with a cutoff of 510 eV (around which the plane waves fade out), a 3×3 mesh of k-points centred on Γ, Gaussian smearing of 0.2 eV and a dipole correction. Each gas is one molecule in a box, at the same cutoff. Structures were converged on r²SCAN+rVV10's own forces, to 0.03 eV/Å unless a doubt says otherwise, by our optimiser, in which a learned potential only chooses the next point. Each energy is then a single point with a search for lower electronic states, magnetic ones included. The values in optB88-vdW, rev-vdW-DF2 and RPBE are such single points on r²SCAN+rVV10's structures, and not those methods' own minima or saddles. RPBE has no dispersion term, so can put a state that dispersion binds, as it does a large adsorbed molecule, far too high.", "search_for_poses": "Poses of the whole molecule were proposed by the learned potential PET-MAD-S 1.6.0 and another learned potential, from 208 starts and by brief heating. DFT relaxed 6 of the lowest. The bound state is the lowest that stayed whole, of those and of the reactions' own starts, and a lower one may exist.", "search_for_reactions": "The sorts of reaction were chosen by rule, from the molecule's groups and the face's sites. Each was searched with the potential PET-MAD (PET-MAD-S 1.6, learned from r²SCAN without spin), with D3(BJ) added, from many docked starts at a few sites of each kind and from the lowest poses, by climbing from half-made bonds and by driving them. DFT followed the likeliest paths of the likeliest sorts, going by their tops and by how firmly their products are held. A product is its own path's, and a lower one may lie at another site. A saddle has a negative curvature in DFT, and was followed down on both sides. No barrier was searched for between the gas, the bound state and a path's own start. A lower path, or another reaction altogether, may exist.", "warnings": "The optimiser's points go through the program's interface for dynamics, which can warn of a trajectory's energy whenever the search jumps to an unrelated structure. A real change of electronic state at a given structure shows against its single point, and is then listed as a doubt.", "states": "All of these are r²SCAN+rVV10's, unless a key names another method. An atom's number is its place in the cell, and a bonded neighbour is any atom within about 1.3 times the sum of the covalent radii, which at a saddle can be a mere contact. Energies count from the surface before the step, with any arriving gas far away. An imaginary wavenumber is from DFT's curvature along a direction that the optimiser's model gave, so its size is a lower limit. Where a molecule has no bound empty level, its LUMO is a state of its box. A d band's centre is taken from 10 eV below the Fermi level to 5 eV above. The dipole is the whole cell's, and is positive where its positive end is on top. Positions are those of the molecule and the atoms that hold it, with the vacuum along +z."}, "known_errors": ["This method's transition states missed our check against measurements: r²SCAN+rVV10 put 18 of 19, mostly of small molecules on silicon and metals, lower against the gas than experiments do, and was off by 0.38 eV on average (76% of their mean size, or 3.7 decades in a rate at 250 °C), and rev-vdW-DF2 by 0.30 eV (59%). A second check judged r²SCAN+rVV10's mean errors by pass marks that we fixed beforehand. Its measurements are mostly of small molecules, and its desorptions mostly of weakly bound ones, near 200 K. The 55 free-energy barriers to desorption from metals were 22% off, mostly too high, which passes, but is no better than guessing one value for all (rev-vdW-DF2 was 30% off, mostly too low, and misses). Without Au and Ag r²SCAN+rVV10's error is 32%, which would miss. The 31 on bare oxides and graphite were 18% off, which passes (rev-vdW-DF2 was 29% off, and misses). The 20 prefactors of desorption were 1.5 decades off, mostly too high, which only just passes, but is no better than guessing one value for all. The 16 free-energy barriers to a first reaction on metals were 26% off, mostly too low, which misses (rev-vdW-DF2 was 26% off, mostly too low, and misses). The 14 free-energy barriers to a layer's decomposition on metals were 51% off, mostly too high, which misses, and is no better than guessing one value for all (rev-vdW-DF2 was 50% off, and misses). The worst was four times too high, in a perfect layer that left its fragments no free site, and 3 more layers gave no value. The 10 chances that a precursor reacts at a collision were 4.2 decades off, too high in 8, which misses, and is no better than guessing one value for all (rev-vdW-DF2 was 4.0 decades off, too high in 8, and misses). About half of those references are our estimates from the dose that saturates a face, whereas the calculation is for its best site. The 12 chances that H₂ or CH₄ reacts at a collision with a metal were 1.6 decades off, too high in 12, which passes (rev-vdW-DF2 was 1.0 decades off, too high in 10, and passes). The 43 full layers' densities were 27% off, which misses. On metals the outcome was right for 42 of 43 molecules that react on heating, and 18 of 27 that leave whole, which misses. Another 5 of its slowest cases hadn't ended. No rate was checked for a precursor of Mo, Ru or Hf, on a native oxide, or for any precursor on a layer.", "In r²SCAN+rVV10, 39 bound states moved by 0.02 eV on average (1% of the binding), and by 0.2 eV at most. The tops of 34 fastest reactions moved by 0.11 eV (11% of the barrier): four were lower by 0.1 to 0.5 eV, and three were higher, the worst by 0.8 and 1.2 eV. Once a slower reaction's top fell by 0.5 eV, which made it the fastest. Both searches share their potentials and their rules for sites, so they can miss the same path.", "Outside the rates, energies are electronic ones, extrapolated to no smearing, with no zero-point, thermal or entropy terms and no spin–orbit coupling. They hold for this slab and coverage, and the slab's size wasn't varied for this case.", "The face is one ideal slab, without steps, defects or impurities other than any that its description names, and it carries one such molecule in each cell.", "These are calculated steps on ideal slabs, and no forecast of whether or where a film grows, even where the methods agree. A rule that we built on such steps called 22 of 50 published cases of selective deposition rightly (44%), where always saying “no selectivity” gets 25."], "binding": {"value": {"quantity": "adsorption energy, which is negative where it binds. With its sign turned it's the barrier to desorption, if none lies in the way of adsorption", "eV": {"r²SCAN+rVV10": -1.8, "optB88-vdW": -1.57, "rev-vdW-DF2": -1.63, "RPBE": -0.87}, "agreement": "The slab's 3 methods with dispersion agree on the sign, and span 0.23 eV, or 13% of r²SCAN+rVV10's value. RPBE, without dispersion, has the same sign as r²SCAN+rVV10."}, "relaxed_poses_above_the_lowest_in_r²SCAN+rVV10_eV": "0.00 (it reacted), 0.17 (it reacted), 0.17 (it reacted), 1.73, 1.96, 2.23. These are the relaxations' own energies, before any search for a lower magnetic state.", "held_by": "2 bonds between its S and the face's Mo", "shortest_distances_Å": {"its S to the face's Mo": 2.43}, "states": {"the surface alone": {"bonded_neighbours_Å": {"Mo52": "10 Mo at 2.65 to 3.14", "Mo56": "10 Mo at 2.65 to 3.14"}, "bader_charges_e": {"Mo52": -0.07, "Mo56": -0.07}, "work_function_eV": 4.74, "d_band_centres_from_the_fermi_level_eV": {"Mo52": -0.34, "Mo56": -0.34}, "dipole_e_Å": 0.08}, "the free molecule": {"bonded_neighbours_Å": {"S66": "H70 1.34, C65 1.81"}, "bader_charges_e": {"S66": 0.02}, "homo_lumo_gap_eV": {"r²SCAN+rVV10": 5.39}}, "the bound molecule": {"bonded_neighbours_Å": {"Mo52": "S66 2.43, 10 Mo at 2.68 to 3.16", "Mo56": "S66 2.43, 10 Mo at 2.68 to 3.16", "S66": "H70 1.36, C65 1.83, Mo56 2.43, Mo52 2.43"}, "bader_charges_e": {"Mo52": 0.12, "Mo56": 0.12, "S66": -0.24, "sum over the atoms from the gas": -0.2}, "work_function_eV": 3.91, "dipole_e_Å": 0.58}}, "vibrations": {"method": "r²SCAN+rVV10, harmonic, with imaginary wavenumbers written as negative", "moving_atoms": "CH4S", "zero_point_energy_less_the_reactants_eV": 0.05, "wavenumbers_per_cm": [3146, 3118, 3014, 2446, 1443, 1431, 1311, 1077, 936, 826, 657, 551, 261, 228, 183, 137, 87, 62]}, "positions_Å": "Mo52 4.49 2.61 12.66; Mo56 7.30 2.53 12.66; C65 5.89 3.83 15.96; S66 5.90 2.56 14.64; H67 5.88 4.80 15.46; H68 4.99 3.71 16.56; H69 6.80 3.72 16.56; H70 5.93 1.50 15.49"}, "reactions": [{"sort": "a reaction in which its S–H bond parts", "equation": "MeSH → CH₃S* + H*", "reacting_bonds": {"where_the_path's_search_began": "as in a pose that reacted while it was relaxed", "bonds_to_break": ["S66–H70"], "pairs_that_the_search_drew_together": ["S66–Mo54", "H70–Mo62"]}, "outcome": "No barrier was found along this path. DFT followed it downhill to the reacted state. It starts 0.27 eV below the reactants apart, with the gas's nearest atom 3.8 Å from one of the surface's.", "values": [{"quantity": "reaction energy with all the products on the surface, from the reactants apart", "eV": {"r²SCAN+rVV10": -3.54, "optB88-vdW": -3.14, "rev-vdW-DF2": -3.23, "RPBE": -2.44}, "agreement": "The slab's 3 methods with dispersion agree on the sign, and span 0.40 eV, or 11% of r²SCAN+rVV10's value. RPBE, without dispersion, has the same sign as r²SCAN+rVV10."}], "states": [{"state": "the path's start", "is": "no minimum, but the point from which DFT's free relaxation began, as the potential's search placed it", "energy_eV": -0.27, "lengths_Å": {"S66–H70": 1.34, "S66–Mo54": 4.14, "H70–Mo62": 4.74}}, {"state": "the path's end", "is": "a minimum", "energy_eV": -3.54, "lengths_Å": {"S66–H70": 3.44, "S66–Mo54": 2.41, "H70–Mo62": 2.05}, "bonded_neighbours_Å": {"Mo54": "S66 2.41, 10 Mo at 2.69 to 3.22", "Mo62": "H70 2.05, 10 Mo at 2.67 to 3.15", "S66": "C65 1.83, Mo54 2.41, Mo49 2.41, Mo50 2.46", "H70": "Mo50 1.91, Mo51 2.05, Mo62 2.05"}, "bader_charges_e": {"Mo54": 0.12, "Mo62": 0.07, "S66": -0.68, "H70": -0.49, "sum over the atoms from the gas": -1.07}, "work_function_eV": 4.07, "dipole_e_Å": 0.47, "other_bonds_since_the_reactants": "Mo49–S66, Mo50–S66, Mo50–H70 and Mo51–H70 formed"}], "positions_Å": {"the path's end": "Mo49 3.62 5.09 12.60; Mo50 2.70 7.72 12.68; Mo51 1.82 10.27 12.61; Mo54 5.48 7.72 12.60; Mo62 0.00 7.70 12.61; C65 3.97 6.82 16.15; S66 4.19 6.67 14.34; H67 4.77 6.25 16.63; H68 4.04 7.87 16.40; H69 3.00 6.41 16.40; H70 1.42 8.62 13.77"}}, {"sort": "scission of its S–H bond", "equation": "MeSH → SMe* + H*, by S–H scission", "reacting_bonds": {"where_the_path's_search_began": "with the molecule's H brought to a Mo atom bonded to ten Mo, and its S to a Mo atom bonded to ten Mo", "bonds_to_break": ["S66–H70"], "pairs_that_the_search_drew_together": ["H70–Mo51", "S66–Mo52"]}, "outcome": "One saddle was found on the path.", "values": [{"quantity": "barrier, from the bound molecule to the highest saddle", "eV": {"r²SCAN+rVV10": 0.17, "optB88-vdW": 0.2, "rev-vdW-DF2": 0.17, "RPBE": 0.19}, "agreement": "The slab's 3 methods with dispersion span 0.03 eV, or 18% of r²SCAN+rVV10's value."}, {"quantity": "energy of the highest saddle, from the reactants apart", "eV": {"r²SCAN+rVV10": -1.63, "optB88-vdW": -1.37, "rev-vdW-DF2": -1.46, "RPBE": -0.68}, "agreement": "The slab's 3 methods with dispersion agree on the sign, and span 0.26 eV, or 16% of r²SCAN+rVV10's value. RPBE, without dispersion, has the same sign as r²SCAN+rVV10."}, {"quantity": "reaction energy with all the products on the surface, from the reactants apart", "eV": {"r²SCAN+rVV10": -3.5, "optB88-vdW": -3.11, "rev-vdW-DF2": -3.2, "RPBE": -2.41}, "agreement": "The slab's 3 methods with dispersion agree on the sign, and span 0.39 eV, or 11% of r²SCAN+rVV10's value. RPBE, without dispersion, has the same sign as r²SCAN+rVV10."}], "notes": ["In the potential, 14 of the 21 paths that were found reached the product with no saddle."], "states": [{"state": "the saddle", "is": "a saddle", "energy_eV": -1.63, "lengths_Å": {"S66–H70": 1.42, "H70–Mo51": 2.32, "S66–Mo52": 2.4}, "imaginary_wavenumber_per_cm": 101, "bonded_neighbours_Å": {"Mo51": "10 Mo at 2.64 to 3.14, S66 2.76", "Mo52": "S66 2.40, 10 Mo at 2.65 to 3.18", "S66": "H70 1.42, C65 1.84, Mo52 2.40, Mo56 2.41, Mo51 2.76", "H70": "S66 1.42"}, "bader_charges_e": {"Mo51": 0.01, "Mo52": 0.14, "S66": -0.34, "H70": -0.06, "sum over the atoms from the gas": -0.31}, "work_function_eV": 3.92, "dipole_e_Å": 0.57, "other_bonds_since_the_reactants": "Mo56–S66 formed"}, {"state": "the path's end", "is": "a minimum", "energy_eV": -3.5, "lengths_Å": {"S66–H70": 3.46, "H70–Mo51": 1.99, "S66–Mo52": 2.43}, "bonded_neighbours_Å": {"Mo51": "H70 1.99, S66 2.41, 10 Mo at 2.72 to 3.17", "Mo52": "S66 2.43, 10 Mo at 2.66 to 3.18", "S66": "C65 1.83, Mo51 2.41, Mo56 2.42, Mo52 2.43", "H70": "Mo50 1.93, Mo51 1.99, Mo62 2.04"}, "bader_charges_e": {"Mo51": 0.3, "Mo52": 0.17, "S66": -0.67, "H70": -0.49, "sum over the atoms from the gas": -1.07}, "work_function_eV": 4.07, "dipole_e_Å": 0.47, "other_bonds_since_the_reactants": "Mo50–H70, Mo51–S66, Mo56–S66 and Mo62–H70 formed"}]}, {"sort": "scission of one of its C–H bonds", "equation": "MeSH → CH₃S* + H*, by C–H scission", "reacting_bonds": {"where_the_path's_search_began": "at a C bonded to three H and one S, with the molecule's H brought to a Mo atom bonded to ten Mo, and its C to a Mo atom bonded to ten Mo", "bonds_to_break": ["C65–H68"], "pairs_that_the_search_drew_together": ["H68–Mo52", "C65–Mo53"]}, "outcome": "One saddle was found on the path. The product has a lower form, which a learned potential found and DFT relaxed, and the way to it wasn't calculated. The reaction energy is that form's.", "values": [{"quantity": "barrier, from the bound molecule to the highest saddle", "eV": {"r²SCAN+rVV10": 0.73, "optB88-vdW": 0.79, "rev-vdW-DF2": 0.7, "RPBE": 0.89}, "agreement": "The slab's 3 methods with dispersion span 0.09 eV, or 12% of r²SCAN+rVV10's value."}, {"quantity": "energy of the highest saddle, from the reactants apart", "eV": {"r²SCAN+rVV10": -1.07, "optB88-vdW": -0.78, "rev-vdW-DF2": -0.93, "RPBE": 0.02}, "agreement": "The slab's 3 methods with dispersion agree on the sign, and span 0.29 eV, or 27% of r²SCAN+rVV10's value."}, {"quantity": "reaction energy with all the products on the surface, from the reactants apart", "eV": {"r²SCAN+rVV10": -2.32, "optB88-vdW": -1.91, "rev-vdW-DF2": -2.05, "RPBE": -1.01}, "agreement": "The slab's 3 methods with dispersion agree on the sign, and span 0.41 eV, or 18% of r²SCAN+rVV10's value. RPBE, without dispersion, has the same sign as r²SCAN+rVV10."}], "states": [{"state": "the saddle", "is": "a saddle", "energy_eV": -1.07, "lengths_Å": {"C65–H68": 1.43, "H68–Mo52": 3.9, "C65–Mo53": 2.41}, "imaginary_wavenumber_per_cm": 1080, "bonded_neighbours_Å": {"Mo52": "S66 2.44, 10 Mo at 2.67 to 3.16", "Mo53": "H68 1.83, C65 2.41, 10 Mo at 2.71 to 3.15, S66 2.85", "C65": "H67 1.09, H69 1.09, S66 1.81, Mo53 2.41", "H68": "Mo53 1.83"}, "bader_charges_e": {"Mo52": 0.12, "Mo53": 0.21, "C65": -0.29, "H68": -0.1, "sum over the atoms from the gas": -0.55}, "work_function_eV": 4.07, "dipole_e_Å": 0.48, "other_bonds_since_the_reactants": "Mo52–S66, Mo53–S66 and Mo56–S66 formed"}, {"state": "the settled product", "bonded_neighbours_Å": {"Mo52": "S66 2.42, 10 Mo at 2.64 to 3.21", "Mo53": "C65 2.28, 10 Mo at 2.65 to 3.21, S66 2.86", "C65": "H67 1.09, H69 1.11, S66 1.80, Mo53 2.28, Mo49 2.51", "H68": "Mo58 1.93, Mo59 2.03, Mo54 2.03"}, "bader_charges_e": {"Mo52": 0.11, "Mo53": 0.23, "C65": -0.49, "H68": -0.5}, "work_function_eV": 4.13, "dipole_e_Å": 0.44}]}], "other_sorts_that_were_searched": [{"sort": "scission of its C–S bond", "equation": "MeSH → SH* + CH₃*", "outcome": "The potential ranked it behind those above, so DFT didn't follow it."}], "rates": {"about": "Rates are by transition-state theory, from each named method's energies on r²SCAN+rVV10's structures, with a value for each temperature. The spread is the range of the methods' logarithms. rev-vdW-DF2 and optB88-vdW are close kin, so their agreement shows little. Gases are ideal, with their translation, rigid rotation, symmetry number and spin. Calculated vibrations are r²SCAN+rVV10's harmonic ones, of the whole molecule and of the surface's light atoms that it engages. A small imaginary one counts as real, and any under 50 cm⁻¹ is raised to that. Estimated vibrations come from a rule of ours, which turns a gas's rigid motions into soft vibrations and is fitted to calculated ones, so their prefactors are only typical ones. On 919 calculated states, most of them outside that fit, it misses the free energy's thermal part by 12% on average (about 13-fold in a rate at 280 °C), and by far more with bulky ligands, so it's shifted to match a like calculated state where there is one. Every site is taken to cover 0.2 nm², to match the calculated one, to ignore its neighbours and to trap each molecule that strikes it while it's empty. Desorption follows from that by detailed balance. “At once” marks a constant over kT/h, about 10¹³ s⁻¹, where this theory fails and no spread is given. A reaction's rate is how fast an unreacted site is converted for good, if that were its only reaction. A product can fall back until its by-product leaves, or until a further step uses it up, which is assumed to take a second. Only the time that a site spends unreacted is counted, so a rate can exceed that step's. A reaction with no barrier, whose product lies below the bound molecule, is taken straight from the gas, with no wait as that molecule, so its rate is an upper limit. An H atom that splits off an arriving molecule on a metal is assumed not to return. The rate includes the wait for a molecule, so it can't exceed the collisions, and methods that all reach that limit may still differ on the barrier. Tunnelling, other conformers and a weakly bound molecule's free gliding are left out, so the spread isn't the whole error. These are single steps on an ideal face, and not rates of growth.", "celsius": [150, 250, 350, 450], "gas_pressure_Pa": 10, "log10_collisions_with_a_site_per_second": [4.6, 4.5, 4.5, 4.5], "the_whole_molecule": {"vibrations": "calculated", "entropy_of_adsorption_J_per_mol_K_at_250_C_and_1_bar": -170, "desorption": {"log10_prefactor_per_second_at_250_C": 17.2, "arrhenius_activation_energy_eV_at_250_C": {"r²SCAN+rVV10": 1.7, "rev-vdW-DF2": 1.53, "optB88-vdW": 1.47}, "log10_rate_constant_per_second": {"r²SCAN+rVV10": [-3.1, 0.8, 3.4, 5.3], "rev-vdW-DF2": [-1.1, 2.4, 4.8, 6.4], "optB88-vdW": [-0.4, 3.0, 5.2, 6.9], "spread": [2.7, 2.2, 1.8, 1.6]}}, "log10_share_of_sites_taken_if_it_did_not_react": {"r²SCAN+rVV10": [0.0, 0.0, 0.0, -0.9], "rev-vdW-DF2": [0.0, 0.0, -0.5, -2.0], "optB88-vdW": [0.0, 0.0, -0.8, -2.4], "spread": [0.0, 0.0, 0.8, 1.5]}}, "reactions": [{"equation": "MeSH → CH₃S* + H*", "note": "No barrier was found on the path to its product, so its rate is an upper limit.", "vibrations": "calculated", "log10_chance_that_a_colliding_molecule_reacts_before_it_leaves": {"r²SCAN+rVV10": [0.0, 0.0, 0.0, 0.0], "rev-vdW-DF2": [0.0, 0.0, 0.0, 0.0], "optB88-vdW": [0.0, 0.0, 0.0, 0.0], "spread": [0.0, 0.0, 0.0, 0.0]}, "log10_rate_per_site_per_second_if_it_were_the_only_reaction": {"r²SCAN+rVV10": [4.6, 4.5, 4.5, 4.5], "rev-vdW-DF2": [4.6, 4.5, 4.5, 4.5], "optB88-vdW": [4.6, 4.5, 4.5, 4.5], "spread": [0.0, 0.0, 0.0, 0.0]}}, {"equation": "MeSH → SMe* + H*, by S–H scission", "vibrations": "calculated and estimated", "over_its_transition_state_from_the_bound_molecule": {"log10_prefactor_per_second_at_250_C": 13.8, "log10_rate_constant_per_second": {"r²SCAN+rVV10": [11.6, 12.0, 12.3, 12.5], "rev-vdW-DF2": [11.6, 12.0, 12.3, 12.5], "optB88-vdW": [11.2, 11.7, 12.0, 12.3], "spread": [0.4, 0.3, 0.3, 0.2]}}, "log10_rate_per_site_per_second_if_it_were_the_only_reaction": {"r²SCAN+rVV10": [4.6, 4.5, 4.5, 4.5], "rev-vdW-DF2": [4.6, 4.5, 4.5, 4.5], "optB88-vdW": [4.6, 4.5, 4.5, 4.5], "spread": [0.0, 0.0, 0.0, 0.0]}}, {"equation": "MeSH → CH₃S* + H*, by C–H scission", "note": "By r²SCAN+rVV10 at 450 °C its H could return within a second, so its rate holds only if that H is carried off.", "vibrations": "calculated and estimated", "over_its_transition_state_from_the_bound_molecule": {"log10_prefactor_per_second_at_250_C": 13.8, "log10_rate_constant_per_second": {"r²SCAN+rVV10": [5.5, 7.1, 8.2, 9.0], "rev-vdW-DF2": [5.9, 7.4, 8.4, 9.2], "optB88-vdW": [4.9, 6.6, 7.7, 8.6], "spread": [1.0, 0.8, 0.7, 0.6]}}, "log10_rate_per_site_per_second_if_it_were_the_only_reaction": {"r²SCAN+rVV10": [4.5, 4.5, 4.5, 4.5], "rev-vdW-DF2": [4.5, 4.5, 4.5, 4.5], "optB88-vdW": [4.4, 4.5, 4.5, 4.4], "spread": [0.1, 0.0, 0.0, 0.1]}}]}, "run_times": ["placing of the adsorbate's starts, by geometry alone: 2 s on 4 vCPUs (AMD EPYC).", "relaxations with a learned potential, and not DFT, 2 runs (70 atoms): 4 to 24 s each on one shared H100.", "anneals by molecular dynamics, and relaxations with a learned potential, and not DFT, 4 runs (70 atoms): 33 to 51 s each on one shared H100.", "search for poses with the learned potential PET-MAD-S 1.6.0 and D3 (70 atoms): 368 s on 16 vCPUs (Intel Xeon).", "r²SCAN+rVV10 relaxation, with the learned potential PET-MAD choosing the steps, 10 runs (64 to 70 atoms): 94 to 547 s each on 16 vCPUs (AMD EPYC).", "r²SCAN+rVV10 single point, with a search for lower electronic states, 13 runs (64 to 70 atoms): 464 to 576 s each on 16 vCPUs (AMD EPYC).", "r²SCAN+rVV10 relaxation of a molecule in the DFT code, with the learned potential PET-MAD choosing the steps (6 atoms): 19 s on 8 vCPUs (AMD EPYC).", "r²SCAN+rVV10 single point of a molecule in the DFT code, with a search for lower electronic states (6 atoms): 22 s on 8 vCPUs (AMD EPYC).", "search for the step's paths with the learned potential PET-MAD and D3(BJ), 3 runs (70 atoms): 838 to 2,149 s each on 16 vCPUs (AMD EPYC, Intel Xeon).", "r²SCAN+rVV10 search for saddles and their ends in the DFT code, with the learned potential PET-MAD choosing the steps, 3 runs (70 atoms): 981 to 4,095 s each on 16 vCPUs (AMD EPYC).", "rev-vdW-DF2 single point of a molecule in the DFT code, with a search for lower electronic states (6 atoms): 13 s on 8 vCPUs (AMD EPYC).", "optB88-vdW single point of a molecule in the DFT code, with a search for lower electronic states (6 atoms): 12 s on 8 vCPUs (AMD EPYC).", "RPBE single point of a molecule in the DFT code, with a search for lower electronic states (6 atoms): 7 s on 8 vCPUs (AMD EPYC).", "rev-vdW-DF2 single point, with a search for lower electronic states, 4 runs (64 to 70 atoms): 239 to 312 s each on 16 vCPUs (AMD EPYC).", "optB88-vdW single point, with a search for lower electronic states, 4 runs (64 to 70 atoms): 261 to 507 s each on 16 vCPUs (AMD EPYC, Intel Xeon).", "RPBE single point, with a search for lower electronic states, 4 runs (64 to 70 atoms): 228 to 342 s each on 16 vCPUs (AMD EPYC).", "rev-vdW-DF2 single points on 3 structures in the DFT code, with a search for lower electronic states, 2 runs (70 atoms): 735 to 766 s each on 16 vCPUs (AMD EPYC).", "optB88-vdW single points on 3 structures in the DFT code, with a search for lower electronic states, 2 runs (70 atoms): 815 to 939 s each on 16 vCPUs (AMD EPYC).", "RPBE single points on 3 structures in the DFT code, with a search for lower electronic states, 2 runs (70 atoms): 741 to 921 s each on 16 vCPUs (AMD EPYC).", "r²SCAN+rVV10 force constants by finite differences in the DFT code, 2 runs (70 atoms): 1,596 to 2,912 s each on 16 vCPUs (AMD EPYC, Intel Xeon).", "r²SCAN+rVV10 force constants by finite differences in the DFT code (6 atoms): 107 s on 8 vCPUs (AMD EPYC)."]}